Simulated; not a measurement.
{"formula": "Pd8GaTe2", "space_group": "Immm", "property": "plasma frequency and Fermi velocity", "method": {"name": "r²SCAN", "program": "The DFT code and BoltzTraP2 26.3.1", "known_error": "In our tests on 28 metals, its plasma frequencies missed the measured ones by 13% in the median and were mostly too high, most of all in the magnets Fe and FeSn, at 1.7 and 2.6 times the measured."}, "notes": ["BoltzTraP2 interpolated the bands from 3449 irreducible k-points. The sums over the Fermi surface are at 300 K, without spin–orbit coupling. The plasma frequency is Drude's, unscreened. All electrons are taken to have one mean free path λ, which isn't calculated. Correlations that make electrons heavier are left out."], "structure": {"cell": {"a": 4, "b": 7.634, "c": 12.135}, "sites": [["Pd", "4g", 0, 0.3013, 0], ["Pd", "4i", 0, 0, 0.1268], ["Pd", "8l", 0, 0.244, 0.3349], ["Ga", "2b", 0, 0.5, 0.5], ["Te", "4j", 0.5, 0, 0.3221]], "relaxed_in": "r²SCAN", "starting_structure": "a calculated one from the Alexandria database"}, "values": {"plasma_frequency_eV": 3.12, "rms_fermi_velocity_1e5_m_per_s": 3.6, "resistivity_times_mean_free_path_1e-16_ohm_m2": 20.9, "lowest_plasma_frequency_eV": 2.72, "highest_plasma_frequency_eV": 3.76, "resistivity_times_mean_free_path_along_best_axis_1e-16_ohm_m2": 16.4, "resistivity_times_mean_free_path_along_worst_axis_1e-16_ohm_m2": 25.0}, "ground_state": {"method": "r²SCAN", "program": "dft", "energy_above_hull_meV_per_atom": 49, "magnetic_order": "none"}, "notes_on_the_results": {"notes": ["The plasma frequency is 3.76 eV along b, 2.77 along a and 2.72 along c, with a root mean square of 3.12. On their own k-mesh, these sums have 0.48 states per eV and atom at the Fermi level.", "The resistivity times λ is 16.4 × 10⁻¹⁶ Ω m² along b, 23.4 along a and 25.0 along c, with a harmonic mean of 20.9.", "The remaining notes are on the crystal's structure and ground state.", "Another structure of this formula, one from Alexandria in space group C2/m, lies 28 meV per atom below the crystal."]}, "run_times": {"this_property": ["r²SCAN single point with band energies, 13 runs (11 atoms, 288 k-points): from 11 s (bands at 76 k-points) to 79 s (bands at 862 k-points) on 16 vCPUs (Intel Xeon), summing to 9.9 min.", "BoltzTraP2, band interpolation and Boltzmann transport, 4 runs (11 atoms, 5 bands): from 4 s (192 irreducible k-points) to 10 s (1,258 irreducible k-points) on 4 vCPUs, summing to 25 s.", "BoltzTraP2, band interpolation and Boltzmann transport (11 atoms, 5 bands, 3,449 irreducible k-points): 49 s on 32 vCPUs (AMD EPYC).", "Together these used 3.1 vCPU-hours."]}}